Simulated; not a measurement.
{"formula": "CoSi", "space_group": "P2_13", "property": "an error bar on a formation energy", "method": {"name": "BEEF-vdW's ensemble, starting from the crystal as relaxed in r²SCAN", "program": "VASP 6.6.1", "settings": {"compare": "elements"}, "run_in": "BEEF-vdW", "as_run": ["Energies in BEEF-vdW, by VASP. Each spread is one standard deviation over its ensemble of functionals, with the structures and densities held.", "The crystal was relaxed again in BEEF-vdW, without spin, as its ground state had no moments, and its volume grew by 3.4%."], "by_quantity": ["formation energy: BEEF-vdW, with its ensemble's spread"], "in_general": "The crystal, its elements and competing phases are relaxed in BEEF-vdW, which has an ensemble of variants (Wellendorff et al., 2012). All variants are GGAs with the same dispersion, so their spread misses shared errors. Of our 124 nonmagnetic compounds, 65% had a measured enthalpy within one spread. BEEF-vdW's formation enthalpies averaged 0.18 eV per atom too shallow for insulators, 0.12 for carbides, nitrides and borides, and about right for intermetallics. VASP gives the energies, their parts, forces and stresses, and ASE makes the ensemble's members from the parts. Our own scripts step the structures to their minima, take differences between phases, and work out the members' spread and shares."}, "notes": ["Energies in BEEF-vdW, by VASP. Each spread is one standard deviation over its ensemble of functionals, with the structures and densities held.", "It wasn't set against any competing phase."], "structure": {"cell": {"a": 4.383}, "sites": [["Co", "4a", 0.1043, 0.1043, 0.1043], ["Si", "4a", 0.4064, 0.4064, 0.4064]], "relaxed_in": "r²SCAN", "starting_structure": "a measured one from the Crystallography Open Database"}, "values": {"formation_energy_in_BEEF-vdW_in_eV_per_atom": -0.545, "spread_of_the_formation_energy_over_BEEF-vdW's_ensemble_in_eV_per_atom": 0.214}, "notes_on_the_results": {"notes": ["The crystal was relaxed again in BEEF-vdW, without spin, as its ground state had no moments, and its volume grew by 3.4%.", "Formation energy: −0.545 eV per atom, with a spread of 0.214, from ferromagnetic hcp Co (space group P6_3/mmc) and Si (space group Fd-3m)."], "on_the_method": {"uncertainty_of_the_calculation": {"formation energy": "0.21 eV per atom"}}}, "run_times": {"this_calculation": ["VASP, BEEF-vdW single point, 2 runs (8 atoms): 10 s (54 k-points, light settings) and 51 s (9×9×9 k-mesh) on 16 vCPUs (Intel Xeon).", "The learned potential PET-OMat, finite-difference Hessian to precondition DFT's relaxation (8 atoms): 11 s on 4 vCPUs (AMD EPYC).", "VASP, BEEF-vdW relaxation (8 atoms, 250 k-points, 3 steps): 86 s on 16 vCPUs (Intel Xeon).", "VASP, BEEF-vdW single point with its error ensemble, 3 runs: from 25 s (2 atoms, 8×8×8 k-mesh) to 63 s (2 atoms, 5,733 k-points, spin-polarised) on 16 vCPUs, summing to 2.2 min.", "Together these used 76 vCPU-minutes."]}}